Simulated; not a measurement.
{"formula": "Sc5Ag4In", "space_group": "P4/mmm", "property": "surface energy and work function", "of": {"face": "(1 1 0)", "termination": "Sc5Ag4In, with Sc5Ag4In at 2.42 Å beneath it as cut"}, "method": {"name": "r²SCAN on a slab", "program": "dft", "known_error": "In our r²SCAN tests, work functions were 0.2 eV too low on average and up to 0.7 (37 faces of 16 crystals), and five elements' mean surface energies within 21% of measurement; compounds' are untested."}, "notes": ["The surface stress is rough: in our test on one face of a metal, it went from 0.8 to 1.9 N/m with the mesh and the thickness.", "The slab is bare and stoichiometric. A learned potential (PET-OMat) chose its cut and starting positions, from which r²SCAN relaxed it. A reconstruction may have been missed, and no other thickness was tried."], "values": {"surface_energy_J_per_m2": 1.22, "work_function_eV": 3.73, "tensile_surface_stress_averaged_over_directions_N_per_m": 1.2, "outer_atoms_move_out_from_slab_middle_A": {"Ag": -0.2, "In": 0.2, "Sc": 0.0}}, "structure": {"cell": {"a": 3.423, "c": 17.44}, "sites": [["Sc", "1a", 0, 0, 0], ["Sc", "2g", 0, 0, 0.1956], ["Sc", "2g", 0, 0, 0.3901], ["Ag", "2h", 0.5, 0.5, 0.0967], ["Ag", "2h", 0.5, 0.5, 0.2939], ["In", "1d", 0.5, 0.5, 0.5]], "relaxed_in": "r²SCAN", "starting_structure": "a calculated one from the Alexandria database", "slab": {"atoms": 50, "thickness_A": 12.1, "surface_cell": {"a": 4.84, "b": 17.44, "gamma": 90.0}}}, "ground_state": {"method": "r²SCAN", "program": "dft", "energy_above_hull_meV_per_atom": 13, "magnetic_order": "none"}, "notes_on_the_results": {"notes": ["The cut breaks 19.0 Sc–Ag (2.94 to 2.97 Å), 11.8 Sc–Sc (3.42 Å), 9.5 Ag–Ag (3.42 Å), 4.7 Sc–In (3.09 Å) and 2.4 In–In (3.42 Å) bonds per nm², for the two new faces together."]}, "run_times": {"this_property": ["The learned potential PET-OMat, first guess at the structure, which DFT may not use (10 atoms): 8 s on 4 vCPUs (Intel Xeon).", "The learned potential PET-OMat, screening and relaxations of candidate slabs, 3 runs (at most 112 atoms): from 24 s (1 face) to 2.1 min (15 faces) on 16 vCPUs, summing to 3.0 min.", "r²SCAN relaxation in a fixed cell, 5 runs (cell with vacuum): from 10 s (10 atoms, 121 k-points, 4 steps) to 74 s (30 atoms, 33 k-points, 5 steps) on 16 vCPUs (Intel Xeon), summing to 3.5 min.", "r²SCAN single point, 6 runs: from 15 s (10 atoms, 1,024 k-points) to 2.2 min (50 atoms, 48 k-points, cell with vacuum) on 16 vCPUs (Intel Xeon), summing to 7.3 min.", "r²SCAN single point, 2 runs (10 atoms, 256 k-points, cell with vacuum): 31 to 80 s each on 4 vCPUs (Intel Xeon).", "Together these used 3.8 vCPU-hours.", "These runs were for 5 cuts of its faces together."]}}